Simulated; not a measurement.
{"formula": "Pb3Bi2Te6", "space_group": "R-3m", "property": "orbital make-up of the electronic states", "method": {"name": "r²SCAN+rVV10, with Löwdin's projections of the states", "program": "our DFT code", "known_error": "In our tests on 61 crystals, our DFT code and VASP agreed within 0.05 eV on a centre and 1 point on a share nine times in ten, but another choice of orbitals often changes a share by 10 to 60% of itself, and typically moves a centre by 0.1 eV, or by 0.3 for an early metal's d and 0.7 for a metal's p."}, "notes": ["Our DFT code projects the states on free atoms' orbitals, made orthogonal by Löwdin's method, and our own script averages over energy, so counts and shares are approximate.", "A shell's centre is the mean energy of the middle 80% of its filled states, over all its element's atoms, and its marks are the means around their 10% and 90% points. Its count includes its share of the bonds, so a formally empty shell has one too.", "Energies are from the valence-band top, and states are counted down to −17 eV. A shell may have gaps between its marks, so its centre is a mean and needn't be a level. Weight in a distant band can pull a mark far out, and the centre too.", "The shares of the highest filled and the lowest empty state are means over any states that are degenerate with them. Those within 0.3 eV can differ, since a flatter band nearby can outweigh that state.", "The rest of the states lies in shells that aren't named, such as most elements' outer s, or in no orbital, as between the atoms.", "These states are calculated without spin–orbit coupling, which would split Bi 6p, Pb 6p and Te 5p, and could mix or swap the make-up of the band edges.", "The remaining notes are on the crystal's structure and ground state.", "Without spin–orbit coupling, the gap in r²SCAN+rVV10 of a compound of Pb, Bi or Po can be far wider than the real one, as it is in PbTe and Bi₂Te₃.", "With spin–orbit coupling a gap in r²SCAN+rVV10 is usually too narrow, so it needn't be nearer the real one than the gap without."], "caution": "The crystal's structure or ground state is in some doubt; see the notes after the results.", "values": {"filled_shells": {"Pb 6s": {"electrons_per_atom": 1.9, "centre_eV": -7.68, "lower_mark_eV": -10.3, "upper_mark_eV": -2.2}, "Pb 6p": {"electrons_per_atom": 1.8, "centre_eV": null, "lower_mark_eV": null, "upper_mark_eV": -1.3}, "Bi 6s": {"electrons_per_atom": 2.0, "centre_eV": -10.88, "lower_mark_eV": -12.8, "upper_mark_eV": -5.0}, "Bi 6p": {"electrons_per_atom": 2.6, "centre_eV": null, "lower_mark_eV": null, "upper_mark_eV": -1.7}, "Te 5s": {"electrons_per_atom": 1.8, "centre_eV": -10.77, "lower_mark_eV": -12.1, "upper_mark_eV": -7.5}, "Te 5p": {"electrons_per_atom": 4.4, "centre_eV": -2.2, "lower_mark_eV": -5.0, "upper_mark_eV": -0.7}}, "shares_within_0.3_eV_of_the_valence_band_top_percent": {"Te 5p": 77, "Pb 6s": 8, "Bi 6p": 5, "Bi 6s": 4, "Pb 6p": 3, "Te 5s": 2, "the rest": 2}, "shares_within_0.3_eV_of_the_conduction_band_bottom_percent": {"Bi 6p": 49, "Pb 6p": 21, "Te 5p": 15, "Te 5s": 11, "Pb 6s": 1, "the rest": 3}, "shares_of_the_highest_filled_state_percent": {"Te 5p": 80, "Pb 6s": 9, "Bi 6s": 7, "Te 5s": 1, "Pb 6p": 1, "the rest": 3}, "shares_of_the_lowest_empty_state_percent": {"Bi 6p": 40, "Pb 6p": 27, "Te 5s": 19, "Te 5p": 8, "Pb 6s": 1, "the rest": 4}}, "structure": {"cell": {"a": 4.495, "c": 65.111}, "sites": [["Pb", "3a", 0, 0, 0], ["Pb", "6c", 0, 0, 0.2743], ["Bi", "6c", 0, 0, 0.4525], ["Te", "6c", 0, 0, 0.0884], ["Te", "6c", 0, 0, 0.1888], ["Te", "6c", 0, 0, 0.3628]], "relaxed_in": "r²SCAN+rVV10", "starting_structure": "a calculated one, made by putting other elements into a structure from the Materials Project or the Crystallography Open Database and relaxing it with the learned potential PET-OMat"}, "ground_state": {"method": "r²SCAN+rVV10", "program": "our DFT code", "energy_above_hull_meV_per_atom": 4, "magnetic_order": "none"}, "notes_on_the_results": {"notes": ["Part of Pb 6p lies far down, among the s bands, which pull its lower mark down to −10.5 eV, and can pull its centre too, which comes out at −3.47 eV, so neither is given as a value.", "Part of Bi 6p lies far down, among the s bands, which pull its lower mark down to −8.7 eV, and can pull its centre too, which comes out at −3.50 eV, so neither is given as a value.", "The remaining notes are on the crystal's structure and ground state.", "Learned potentials relaxed some other structures of this formula and put them higher, and DFT didn't calculate them, so one may still be lower."]}, "run_times": {"this_property": ["Our DFT code, r²SCAN+rVV10 single point with density of states (11 atoms, 7×7×7 k-mesh, 14×14×14 k-mesh for the density of states): 1.9 min on 16 vCPUs (Intel Xeon)."]}}